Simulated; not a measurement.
{"series": "Al(N(CH3)2)2(Cp)* (Cp is cyclopentadienyl, C5H5), on the clean faces of conductors", "what_changes": "the face", "about": "These values are gathered from the members' own records, and the series may have further members that aren't given here. A pair of members is compared in the methods that have both. The methods disagree on it if two put it in opposite orders, each by more than any stated margin, and it's otherwise too close to tell if one is within that margin. Signs are counted likewise. A percentage is null where the mean size is within the margin. Agreement between methods doesn't show that they're right.", "quantities": [{"quantity": "the energy of Al(N(CH3)2)2Cp(g) → Al(N(CH3)2)2(Cp)*, in eV", "methods_and_checks": ["Plane-wave PAW DFT. rev-vdW-DF2 made the structures and vibrations, from starts that learned potentials proposed, and r²SCAN+rVV10, optB88-vdW and RPBE are single points on those structures. optB88-vdW is close kin to rev-vdW-DF2, so their agreement shows little, and RPBE has no dispersion, so it binds large fragments too weakly. A star marks what is adsorbed. Each fragment is alone in its cell on a clean face, where a film that grows is crowded and rough. Energies are electronic, with no zero-point energy unless they say so. Against 9 binding energies of H, O and small molecules on Ru, Rh and Ir, derived from measurements, the mean absolute error was 0.33 eV (29% of the mean size) in rev-vdW-DF2, 0.49 (43%) in r²SCAN+rVV10, 0.33 (29%) in optB88-vdW and 0.29 (25%) in RPBE. In rev-vdW-DF2, all of them were too strong. RPBE's error is mostly that of NH₃ and two alkanes, which it binds too weakly or not at all. In rev-vdW-DF2, 7 differences between them of over 0.2 eV (0.61 on average) were 25% off, and 100% had the right sign. So rev-vdW-DF2 missed our pass mark (0.2 eV and 25%, with differences under 50% off and 85% right in sign). Trends between faces are barely tested. No measured case had a halogen, a precursor or a large ligand, or was on Mo or a compound. In all 26 whole reactions that were checked against tabulated enthalpies (of metal halides, carbonyls and RuO₄), all four methods put the way from the gaseous precursor to the film too far uphill, by a mean 1.6 to 1.9 eV a molecule (47% to 57% of the mean size). Their spread doesn't show this error, and how it's shared among the steps is unknown."], "members": [{"member": "Al₃Sc(111)", "rev-vdW-DF2": -2.16, "r²SCAN+rVV10": -2.19, "optB88-vdW": -2.26, "RPBE": -0.14}, {"member": "Al₃Ta(110)", "rev-vdW-DF2": -3.08, "r²SCAN+rVV10": -3.23, "optB88-vdW": -3.08, "RPBE": -1.03}, {"member": "Al₃Ti(110)", "rev-vdW-DF2": -2.73, "r²SCAN+rVV10": -2.84, "optB88-vdW": -2.73, "RPBE": -0.74}, {"member": "CoAl(110)", "note": "It had the program's warning on its electronic state: unconfirmed nonmagnetic state. It has a ring that lies on the slab, and holds its Al by only one carbon, so it's well on the way to splitting.", "rev-vdW-DF2": -3.45, "r²SCAN+rVV10": -3.97, "optB88-vdW": -3.23, "RPBE": -0.95}, {"member": "D0₂₃-ZrAl₃(110)", "rev-vdW-DF2": -3.08, "r²SCAN+rVV10": -3.2, "optB88-vdW": -3.08, "RPBE": -1.1}, {"member": "IrAl(110)", "note": "It has a ring that lies on the slab, and holds its Al by only one carbon, so it's well on the way to splitting.", "rev-vdW-DF2": -3.62, "r²SCAN+rVV10": -4.21, "optB88-vdW": -3.38, "RPBE": -1.28}, {"member": "NiAl(100)", "note": "It has a ring that lies on the slab, and holds its Al by only one carbon, so it's well on the way to splitting.", "rev-vdW-DF2": -4.31, "r²SCAN+rVV10": -4.56, "optB88-vdW": -4.4, "RPBE": -1.96}, {"member": "NiAl(110)", "rev-vdW-DF2": -2.49, "r²SCAN+rVV10": -2.69, "optB88-vdW": -2.61, "RPBE": -0.37}, {"member": "Ni₂Al₃(10-11)", "note": "It has a ring that lies on the slab, and holds its Al by only one carbon, so it's well on the way to splitting.", "rev-vdW-DF2": -3.37, "r²SCAN+rVV10": -3.52, "optB88-vdW": -3.42, "RPBE": -1.29}, {"member": "RhAl(110)", "note": "It has a ring that lies on the slab, and holds its Al by only one carbon, so it's well on the way to splitting. In DFT 1 of its 6 starts didn't stay whole, and the lowest of those became Al(N(CH3)2)2* + (Cp)*, so this minimum may be a high and short-lived one, whose energy is no guide to how strongly the face binds it.", "rev-vdW-DF2": -2.91, "r²SCAN+rVV10": -3.36, "optB88-vdW": -2.71, "RPBE": -0.3}, {"member": "RuAl(100)", "note": "It has a ring that lies on the slab, and holds its Al by only one carbon, so it's well on the way to splitting.", "rev-vdW-DF2": -3.16, "r²SCAN+rVV10": -3.15, "optB88-vdW": -3.21, "RPBE": -1.06}, {"member": "RuAl(110)", "note": "It has a ring that lies on the slab, and holds its Al by only one carbon, so it's well on the way to splitting.", "rev-vdW-DF2": -4.14, "r²SCAN+rVV10": -4.49, "optB88-vdW": -3.97, "RPBE": -1.45}, {"member": "γ-TiAl(110)", "rev-vdW-DF2": -2.64, "r²SCAN+rVV10": -2.78, "optB88-vdW": -2.67, "RPBE": -0.76}, {"member": "η₂-CuAl(001)", "note": "It has a ring that lies on the slab, and holds its Al by only one carbon, so it's well on the way to splitting.", "rev-vdW-DF2": -3.23, "r²SCAN+rVV10": -3.35, "optB88-vdW": -3.39, "RPBE": -1.01}, {"member": "θ-CuAl₂(001)", "rev-vdW-DF2": -2.61, "r²SCAN+rVV10": -2.79, "optB88-vdW": -2.74, "RPBE": -0.99}, {"member": "θ-CuAl₂(101)", "note": "It moves an atom of the slab by 0.96 Å, so it doesn't simply lie on the face as that was cut.", "rev-vdW-DF2": -2.35, "r²SCAN+rVV10": -2.67, "optB88-vdW": -2.41, "RPBE": -0.45}], "agreement": {"margin": 0.05, "all methods but RPBE": {"on_each_member's_sign": {"agree": 16, "disagree": 0}, "on_each_pair's_order": {"agree": 101, "disagree": 6, "too_close_to_tell": 13}}, "all methods": {"on_each_member's_sign": {"agree": 16, "disagree": 0}, "on_each_pair's_order": {"agree": 90, "disagree": 17, "too_close_to_tell": 13}}, "r²SCAN+rVV10 against rev-vdW-DF2": {"on_each_member's_sign": {"agree": 16, "disagree": 0}, "on_each_pair's_order": {"agree": 110, "disagree": 4, "too_close_to_tell": 6}, "mean_difference": -0.229, "mean_absolute_difference_as_percent_of_the_mean_size": 7.5, "mean_absolute_difference_in_changes_between_members_as_percent_of_their_mean_size": 27.8}, "optB88-vdW against rev-vdW-DF2": {"on_each_member's_sign": {"agree": 16, "disagree": 0}, "on_each_pair's_order": {"agree": 108, "disagree": 2, "too_close_to_tell": 10}, "mean_difference": 0.0025, "mean_absolute_difference_as_percent_of_the_mean_size": 3.3, "mean_absolute_difference_in_changes_between_members_as_percent_of_their_mean_size": 21.0}, "RPBE against rev-vdW-DF2": {"on_each_member's_sign": {"agree": 16, "disagree": 0}, "on_each_pair's_order": {"agree": 96, "disagree": 13, "too_close_to_tell": 11}, "mean_difference": 2.15, "mean_absolute_difference_as_percent_of_the_mean_size": 69.8, "mean_absolute_difference_in_changes_between_members_as_percent_of_their_mean_size": 46.7}}}]}